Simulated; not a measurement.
{"series": "β-Hydride elimination from OiPr in Hf(OiPr)Z3, in the gas", "what_changes": "the ligand Z, which stays", "about": "These values are gathered from the members' own records, and the series may have further members that aren't given here. A pair of members is compared in the methods that have both. The methods disagree on it if two put it in opposite orders, each by more than any stated margin, and it's otherwise too close to tell if one is within that margin. Signs are counted likewise. A percentage is null where the mean size is within the margin. Agreement between methods doesn't show that they're right.", "quantities": [{"quantity": "the reaction's enthalpy at 298 K, in kJ/mol", "methods_and_checks": ["Single points, in Gaussian bases, on PBE0-D3(BJ) structures, with shared vibrational and spin–orbit terms. CCSD(T) is in a triple-zeta basis, with MP2's correction to quadruple zeta. A member may never have been made. The check that follows covers only the members that are marked as within it. On 16 measured enthalpies of reductive elimination (of H2, CH4, SiH4 or a halogen, mostly from groups 13 and 14), ωB97M-V is off by a mean of 11 kJ/mol (3.7%), and passes the marks that were set beforehand."], "members": [{"member": "HfCl3(OiPr) (Z = Cl)", "ωB97M-V": 251.2, "PBE0-D3(BJ)": 257.1, "r²SCAN-D4": 257.5, "ωB97M(2)": 260.5, "CCSD(T)": 268.7}, {"member": "Hf(NMe2)3(OiPr) (Z = NMe2, dimethylamido)", "ωB97M-V": 214.2, "PBE0-D3(BJ)": 218.2, "r²SCAN-D4": 216.8, "ωB97M(2)": 218.0, "CCSD(T)": 227.2}, {"member": "Hf(OMe)3(OiPr) (Z = OMe, methoxo)", "ωB97M-V": 206.4, "PBE0-D3(BJ)": 211.5, "r²SCAN-D4": 210.5, "ωB97M(2)": 210.9, "CCSD(T)": 221.4}, {"member": "Hf(OiPr)4 (Z = OiPr, isopropoxo)", "ωB97M-V": 206.0, "PBE0-D3(BJ)": 210.6, "r²SCAN-D4": 209.4, "ωB97M(2)": 210.2}], "agreement": {"margin": 4.0, "all methods": {"on_each_member's_sign": {"agree": 4, "disagree": 0}, "on_each_pair's_order": {"agree": 5, "disagree": 0, "too_close_to_tell": 1}}, "PBE0-D3(BJ) against ωB97M-V": {"on_each_member's_sign": {"agree": 4, "disagree": 0}, "on_each_pair's_order": {"agree": 5, "disagree": 0, "too_close_to_tell": 1}, "mean_difference": 4.9, "mean_absolute_difference_as_percent_of_the_mean_size": 2.2, "mean_absolute_difference_in_changes_between_members_as_percent_of_their_mean_size": 4.3}, "r²SCAN-D4 against ωB97M-V": {"on_each_member's_sign": {"agree": 4, "disagree": 0}, "on_each_pair's_order": {"agree": 5, "disagree": 0, "too_close_to_tell": 1}, "mean_difference": 4.1, "mean_absolute_difference_as_percent_of_the_mean_size": 1.9, "mean_absolute_difference_in_changes_between_members_as_percent_of_their_mean_size": 8.2}, "ωB97M(2) against ωB97M-V": {"on_each_member's_sign": {"agree": 4, "disagree": 0}, "on_each_pair's_order": {"agree": 5, "disagree": 0, "too_close_to_tell": 1}, "mean_difference": 5.45, "mean_absolute_difference_as_percent_of_the_mean_size": 2.5, "mean_absolute_difference_in_changes_between_members_as_percent_of_their_mean_size": 11.7}, "CCSD(T) against ωB97M-V": {"on_each_member's_sign": {"agree": 3, "disagree": 0}, "on_each_pair's_order": {"agree": 3, "disagree": 0}, "mean_difference": 15.2, "mean_absolute_difference_as_percent_of_the_mean_size": 6.8, "mean_absolute_difference_in_changes_between_members_as_percent_of_their_mean_size": 10.0}}}, {"quantity": "the saddle point's enthalpy over the separate reactants at 298 K, in kJ/mol", "methods_and_checks": ["Single points, in Gaussian bases, on PBE0-D3(BJ) structures, with shared vibrational and spin–orbit terms. CCSD(T) is in a triple-zeta basis, with MP2's correction to quadruple zeta. A member may never have been made. The check that follows covers only the members that are marked as within it. A check on 9 measured activation energies (of β-hydride elimination from alkyls of B, Al and Ga, and of the decay of SiH4, Si2H6 and GeH4) missed its marks, as only 5 gave a saddle in PBE0. With ωB97M-V added for such saddles, 9 of the same cases give one, and ωB97M-V is off by a mean of 10 kJ/mol (6.3%), and most on Si2H6, whose saddle lies under its products. Its changes between like molecules are 83% off, and too few are clear for a verdict."], "members": [{"member": "HfCl3(OiPr) (Z = Cl)", "note": "PBE0-D3(BJ) gave no saddle here that could be followed down to both sides, so for this barrier the structures and vibrations of the saddle and the reactants are ωB97M-V's. In enthalpy the saddle lies below the separate products, so parting those takes more than this barrier.", "ωB97M-V": 183.9, "PBE0-D3(BJ)": 188.7, "r²SCAN-D4": 183.8, "ωB97M(2)": 191.4, "CCSD(T)": 201.5}, {"member": "Hf(OMe)3(OiPr) (Z = OMe, methoxo)", "note": "In enthalpy the saddle lies below the separate products, so parting those takes more than this barrier.", "ωB97M-V": 176.6, "PBE0-D3(BJ)": 183.9, "r²SCAN-D4": 175.0, "ωB97M(2)": 181.7, "CCSD(T)": 192.9}, {"member": "Hf(OiPr)4 (Z = OiPr, isopropoxo)", "note": "In enthalpy the saddle lies below the separate products, so parting those takes more than this barrier.", "ωB97M-V": 175.4, "PBE0-D3(BJ)": 184.0, "r²SCAN-D4": 174.8, "ωB97M(2)": 180.4}], "agreement": {"margin": 4.0, "all methods": {"on_each_member's_sign": {"agree": 3, "disagree": 0}, "on_each_pair's_order": {"agree": 2, "disagree": 0, "too_close_to_tell": 1}}, "PBE0-D3(BJ) against ωB97M-V": {"on_each_member's_sign": {"agree": 3, "disagree": 0}, "on_each_pair's_order": {"agree": 2, "disagree": 0, "too_close_to_tell": 1}, "mean_difference": 6.9, "mean_absolute_difference_as_percent_of_the_mean_size": 3.9, "mean_absolute_difference_in_changes_between_members_as_percent_of_their_mean_size": 44.7}, "r²SCAN-D4 against ωB97M-V": {"on_each_member's_sign": {"agree": 3, "disagree": 0}, "on_each_pair's_order": {"agree": 2, "disagree": 0, "too_close_to_tell": 1}, "mean_difference": -0.767, "mean_absolute_difference_as_percent_of_the_mean_size": 0.4, "mean_absolute_difference_in_changes_between_members_as_percent_of_their_mean_size": 17.6}, "ωB97M(2) against ωB97M-V": {"on_each_member's_sign": {"agree": 3, "disagree": 0}, "on_each_pair's_order": {"agree": 2, "disagree": 0, "too_close_to_tell": 1}, "mean_difference": 5.87, "mean_absolute_difference_as_percent_of_the_mean_size": 3.3, "mean_absolute_difference_in_changes_between_members_as_percent_of_their_mean_size": 29.4}, "CCSD(T) against ωB97M-V": {"on_each_member's_sign": {"agree": 2, "disagree": 0}, "on_each_pair's_order": {"agree": 1, "disagree": 0}, "mean_difference": 17.0, "mean_absolute_difference_as_percent_of_the_mean_size": 9.4, "mean_absolute_difference_in_changes_between_members_as_percent_of_their_mean_size": 17.8}}}]}